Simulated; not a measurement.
{"step": "Si–H + H₂O → Si–OH + H₂", "site": "a dangling bond on Si, backed by two O and one Si", "place": "0.9 Å into the amorphous SiO₂ from interface 1, Si(001) under SiO₂", "stack": "SiO₂ on Si(001) (model 2)", "series": ["a molecule that takes the H off one passivated site (at H134, a dangling bond on Si, backed by two O and one Si) in a stack of SiO₂ on Si(001) (model 2), by the molecule", "water at one passivated site (at H134, a dangling bond on Si, backed by two O and one Si) in a stack of SiO₂ on Si(001) (model 2), by the passivant", "the step X–H + H₂O → X–OH + H₂ (X is the site's own atom), at the dangling bonds in a stack of SiO₂ on Si(001) (model 2)"], "model": "The clean cell has 257 atoms and is 12.2 × 12.2 Å in the plane. It repeats 18 Å of Si and 12 Å of amorphous SiO₂, with no vacuum. In the plane the Si has r²SCAN's lattice constant (a = 5.444 Å). The film is one small, fully bonded network of about 2.2 g/cm³, which stands in for the glass. The channel's atoms with one, two and three bonds to O number 5, 4 and 3 at interface 1, and 3, 4 and 5 at interface 2. The cell is one of 48 networks that were annealed by switching bonds under a model of springs, with six H atoms on chosen sorts of site. The learned potential PET-MAD relaxed the lowest, and r²SCAN chose among eight for a low energy, a clean gap, a small field in the channel and a usual density. The cell was aged until 47 anneals and pushes with PET-MAD proposed nothing that r²SCAN put 0.01 eV lower. r²SCAN then relaxed its atoms and its period. A real interface has many local structures, and this is only one.", "method": "Plane-wave PAW DFT in our DFT code, with waves that fade out about a cutoff of 510 eV and end at 561, the one k-point (¼, ¼, ¼) and 0.01 eV of Gaussian smearing. A model of springs sketched routes for this step, with its possible partners and the sides from which they meet. A learned potential followed those, and proposed 4 routes. The meta-GGA r²SCAN took a single point at each one's top, and relaxed the ends of each, with all atoms free in a fixed lattice. It ran a climbing-image nudged elastic band of five inner images on 2 of them, and the one with about the lowest top is given, with a preference for the named bonds and for low ends. The screened hybrid HSE06 then relaxed that route's ends and band again. The values in the double range-separated hybrid HISS are single points on HSE06's structures. The values in r²SCAN+rVV10 and the GGA RPBE are single points on r²SCAN's structures. The periodic images of each stage's fitted dipole are removed by this study's own model of layered dielectrics. Every functional's start, top and end were solved with a search for lower electronic states. This is one step at one site of one model, and another mechanism can be lower. The energies have no vibrations, tunnelling or temperature.", "known_errors": "Against 10 measured activation energies of H₂'s reaction with dangling bonds and of the H's loss, with zero-point terms, HSE06 was 0.35 eV off on average (16% of their size). That missed our marks, but beat predicting no change between like cases. The others' mean misses were: HISS 0.36 eV (17%), r²SCAN 0.39 eV (18%). At the Si and Ge of a channel, its barriers counted from H₂ in the gas were on average 0.33 eV too low (21%), and its energies to free an H atom 0.48 eV too high (18%). Some of the measured barriers count from H₂ dissolved in the oxide, which could move that first error by 0.1 eV (6%) either way. Those are all in Si, SiGe, SiC or SiO₂, and no other material's, passivant's or step's energy was checked. In 162 cases drawn at random, a wider search from another seed found a top over 0.1 eV lower in r²SCAN for 11, by up to 1.05 eV (65% of its barrier). In 124 cases, VASP's r²SCAN barrier on the same structures differed by 0.01 eV on average (0.9%).", "notes": ["In r²SCAN another route's end, with the products placed otherwise, lies 0.94 eV under this one's, so the barrier from there is that much higher."], "conventions": "The reaction energy is the end's less the start's. Each is this route's own local minimum, with the reactants or the products side by side, and their lowest form can lie well under it. Atoms keep their numbers in the clean stack, but for added ones and the site's own H, which follow those, and z runs across the layers. Each near atom is given in one periodic image, so a bond may cross the cell's edge. An IAO charge is an atom's charge in our DFT code's intrinsic atomic orbitals.", "bonds_in_HSE06": {"broken": ["Si133–H258", "O259–H261"], "formed": ["Si133–O259", "H258–H261"]}, "barrier_eV": {"HSE06": 1.57, "HISS": 1.69, "r²SCAN": 1.47, "r²SCAN+rVV10": 1.45, "RPBE": 1.57}, "reverse_barrier_eV": {"HSE06": 1.41, "HISS": 1.59, "r²SCAN": 1.42, "r²SCAN+rVV10": 1.42, "RPBE": 1.23}, "reaction_energy_eV": {"HSE06": 0.16, "HISS": 0.1, "r²SCAN": 0.05, "r²SCAN+rVV10": 0.03, "RPBE": 0.34}, "eV over the neutral passivated site alone and H₂O in the gas": {"start": {"HSE06": -0.11, "HISS": -0.13, "r²SCAN": -0.26, "r²SCAN+rVV10": -0.44, "RPBE": 0.14}, "top": {"HSE06": 1.46, "HISS": 1.56, "r²SCAN": 1.21, "r²SCAN+rVV10": 1.01, "RPBE": 1.7}, "end": {"HSE06": 0.05, "HISS": -0.03, "r²SCAN": -0.21, "r²SCAN+rVV10": -0.41, "RPBE": 0.48}}, "agreement_of_the_functionals": {"spread_of_the_barrier": "0.24 eV, or 15% of HSE06's barrier", "all_give_the_reaction_energy_one_sign": true}, "paths": {"HSE06": {"distance_along_it_angstrom": [0.0, 1.23, 2.37, 3.75, 5.11, 6.35, 7.85], "uncorrected_energy_eV": [0.0, 0.11, 0.22, 0.66, 1.57, 0.19, 0.16], "lengths_angstrom": {"Si133–H258": [1.47, 1.47, 1.47, 1.49, 1.81, 2.56, 2.61], "Si133–O259": [3.53, 3.33, 3.13, 2.48, 1.84, 1.65, 1.64], "H258–H261": [3.06, 2.37, 2.07, 1.97, 1.1, 0.74, 0.74], "O259–H261": [0.96, 0.96, 0.96, 0.96, 1.14, 2.06, 2.27]}}, "r²SCAN": {"distance_along_it_angstrom": [0.0, 0.76, 1.69, 2.72, 4.49, 6.08, 8.17], "uncorrected_energy_eV": [0.0, 0.0, 0.03, 0.16, 0.49, 1.47, 0.05], "lengths_angstrom": {"Si133–H258": [1.48, 1.48, 1.48, 1.47, 1.48, 1.79, 2.61], "Si133–O259": [3.97, 3.77, 3.44, 3.32, 2.84, 1.85, 1.64], "H258–H261": [3.16, 3.19, 2.68, 2.17, 1.9, 1.11, 0.74], "O259–H261": [0.96, 0.96, 0.96, 0.96, 0.96, 1.14, 2.26]}}}, "hydrogen's_vibrations_in_r²SCAN": {"moving_atoms_with_all_others_held": ["H258", "H261"], "harmonic_modes_per_cm": {"start": [334, 799, 838, 1122, 2193, 3710], "top": ["1117i", 797, 907, 1303, 1618, 1908], "end": [362, 448, 601, 685, 755, 4410]}, "zero_point_energy_to_add_eV": {"barrier": {"H": -0.153, "D": -0.108}, "reverse_barrier": {"H": -0.045, "D": -0.032}, "reaction_energy": {"H": -0.108, "D": -0.076}}}, "rates": {"about": "Estimates as (kT/h) exp(−barrier/kT), with any zero-point term above, and with no entropy or tunnelling. They are for atoms that already lie as at that end, so the supply of a reactant isn't in them. A barrier under 0.15 eV has none, nor has a path with no top between its ends, or an end that is held or that lies over a dip. The isotope ratio is from the harmonic partition functions of the modes above. An error of 0.1 eV is a factor of 18 at 125 °C, and of 6 at 400 °C.", "forward at 125 °C": {"log10_per_second": {"HSE06": -5.0, "HISS": -6.5, "r²SCAN": -3.8, "r²SCAN+rVV10": -3.5, "RPBE": -5.0}, "spread_in_decades": 3.0, "rate_over_that_with_D_for_every_moving_H": 4.5}, "forward at 400 °C": {"log10_per_second": {"HSE06": 2.5, "HISS": 1.6, "r²SCAN": 3.3, "r²SCAN+rVV10": 3.4, "RPBE": 2.5}, "spread_in_decades": 1.8, "rate_over_that_with_D_for_every_moving_H": 2.7}, "reverse at 125 °C": {"log10_per_second": {"HSE06": -4.4, "HISS": -6.6, "r²SCAN": -4.5, "r²SCAN+rVV10": -4.5, "RPBE": -2.1}, "spread_in_decades": 4.5, "rate_over_that_with_D_for_every_moving_H": 2.4}, "reverse at 400 °C": {"log10_per_second": {"HSE06": 2.9, "HISS": 1.6, "r²SCAN": 2.9, "r²SCAN+rVV10": 2.9, "RPBE": 4.3}, "spread_in_decades": 2.7, "rate_over_that_with_D_for_every_moving_H": 2.1}}, "electrons_in_HSE06": {"gap of Si, eV": 1.13, "start": {"iao_charges": {"H258": -0.15, "O259": -0.8, "H260": 0.4, "H261": 0.39, "Si133": 1.18}}, "top": {"iao_charges": {"H258": -0.28, "O259": -0.73, "H260": 0.43, "H261": 0.32, "Si133": 1.34}}, "end": {"iao_charges": {"H258": 0.0, "O259": -0.85, "H260": 0.41, "H261": 0.03, "Si133": 1.45}}}, "ends_in_HSE06": {"start": [{"atom": "H258", "bonds_angstrom": {"Si133": 1.474}}, {"atom": "O259", "bonds_angstrom": {"H260": 0.959, "H261": 0.959}, "bond_angles_degrees": [104.1]}, {"atom": "H260", "bonds_angstrom": {"O259": 0.959}}, {"atom": "H261", "bonds_angstrom": {"O259": 0.959}}, {"atom": "Si133", "bonds_angstrom": {"H258": 1.474, "O234": 1.64, "O215": 1.642, "Si126": 2.45}, "bond_angles_degrees": [101.2, 105.4, 108.5, 109.0, 115.3, 116.4]}], "end": [{"atom": "H258", "bonds_angstrom": {"H261": 0.741}}, {"atom": "O259", "bonds_angstrom": {"H260": 0.96, "Si133": 1.641}, "bond_angles_degrees": [117.7]}, {"atom": "H260", "bonds_angstrom": {"O259": 0.96}}, {"atom": "H261", "bonds_angstrom": {"H258": 0.741}}, {"atom": "Si133", "bonds_angstrom": {"O259": 1.641, "O234": 1.642, "O215": 1.645, "Si126": 2.476}, "bond_angles_degrees": [104.3, 105.8, 105.8, 109.3, 115.3, 115.3]}]}, "near_atoms_in_HSE06_angstrom": {"start": {"H261": [2.09, -0.29, 2.35], "H258": [0.67, -0.07, -0.36], "O259": [2.08, -1.07, 1.79], "H260": [1.28, -1.53, 2.04], "Si133": [0.93, -0.91, -1.54], "O244": [0.71, 2.39, -0.65], "O234": [-0.08, -2.19, -1.39], "Si146": [-0.34, 2.29, -1.88], "O243": [-2.26, -2.05, 0.1], "Si9": [-0.96, -2.95, -0.25], "O233": [-3.12, 0.41, 0.31], "O220": [-1.82, 2.06, -1.25], "O215": [2.48, -1.44, -1.48], "O197": [-1.81, 2.38, 1.36], "Si162": [-2.7, 1.94, 0.09], "Si126": [0.39, 0.65, -3.36], "O246": [-0.04, -3.33, 1.04], "Si1": [-3.41, -1.01, -0.39], "O254": [-3.36, -0.82, -2.0], "O211": [3.58, 0.86, -1.74], "O203": [-0.05, -0.44, 4.11], "Si153": [3.89, -0.67, -1.34], "O250": [1.85, 1.28, 3.9], "Si158": [0.36, 1.07, 4.49], "O225": [4.67, -0.63, 0.06], "Si2": [0.98, -4.55, 1.41], "Si127": [-3.15, -1.1, -3.61], "Si116": [-1.5, 0.25, -4.78], "O231": [-0.77, -2.95, 4.09], "O216": [1.86, -4.14, 2.71], "Si144": [-0.34, -1.72, 5.04], "O240": [4.34, 1.42, 2.94], "O256": [1.51, -2.66, -4.48], "Si130": [3.36, 1.78, 4.17]}, "top, those over 0.1 Å from the start": {"H261": [0.0, 0.0, 0.0], "H258": [-0.6, 0.03, -0.93], "O259": [1.06, -0.32, 0.28], "H260": [1.16, -1.01, 0.95], "Si133": [0.86, -0.9, -1.46], "O234": [-0.02, -2.27, -1.33], "O220": [-1.88, 2.24, -1.28]}, "end, those over 0.1 Å from the start": {"H261": [-1.16, -0.1, -1.06], "H258": [-1.42, -0.16, -1.75], "O259": [0.9, -0.19, -0.12], "H260": [1.05, -0.68, 0.69], "Si133": [1.04, -1.01, -1.54], "O244": [0.63, 2.5, -0.58], "O234": [0.03, -2.3, -1.42], "O233": [-3.17, 0.46, 0.16], "O220": [-1.87, 2.26, -1.28], "O215": [2.6, -1.54, -1.6], "Si126": [0.43, 0.66, -3.27], "O254": [-3.55, -0.93, -2.05]}}, "other_routes_in_r²SCAN": ["Its top lies 0.03 eV over the given one's."], "run_times": ["r²SCAN relaxation in our DFT code (257 atoms): 65 s on 16 vCPUs (AMD EPYC).", "r²SCAN single point with a search for lower states in our DFT code, 4 runs (257 to 260 atoms): 96 to 258 s each on 16 vCPUs (AMD EPYC, Intel Xeon).", "sketches of the reaction's routes from a model of springs: 6 s on 2 vCPUs (AMD EPYC).", "searches for saddles and their ends with a learned potential, and not DFT (260 atoms): 186 s on one shared H100.", "r²SCAN single point in our DFT code, 4 runs (260 atoms): 36 to 82 s each on 16 vCPUs (AMD EPYC, Intel Xeon).", "r²SCAN relaxation of a reaction's end in our DFT code, 8 runs (260 atoms): 108 to 498 s each on 16 vCPUs (AMD EPYC, Intel Xeon).", "r²SCAN elastic band in our DFT code, 2 runs (260 atoms): 1,207 to 2,107 s each on 16 vCPUs (AMD EPYC).", "HSE06 relaxation in our DFT code (257 atoms): 22 s on one H200.", "HSE06 single point with a search for lower states in our DFT code (257 atoms): 37 s on one H200.", "HSE06 relaxation of a reaction's end in our DFT code, 2 runs (260 atoms): 340 to 637 s each on 16 vCPUs (AMD EPYC).", "HSE06 elastic band in our DFT code (260 atoms): 6,791 s on 32 vCPUs (AMD EPYC 9755).", "HSE06 single point with a search for lower states in our DFT code, 3 runs (260 atoms): 34 to 35 s each on one H100.", "HISS single point with a search for lower states in our DFT code, 3 runs (260 atoms): 48 to 52 s each on one H100.", "HISS single point with a search for lower states in our DFT code (257 atoms): 46 s on one H200.", "RPBE single point with a search for lower states in our DFT code, 4 runs (257 to 260 atoms): 68 to 109 s each on 16 vCPUs (AMD EPYC, Intel Xeon).", "r²SCAN+rVV10 single point with a search for lower states in our DFT code, 4 runs (257 to 260 atoms): 110 to 170 s each on 16 vCPUs (AMD EPYC, Intel Xeon).", "r²SCAN displacements of hydrogen in our DFT code, 3 runs (260 atoms): 448 to 837 s each on 16 vCPUs (AMD EPYC, Intel Xeon)."]}